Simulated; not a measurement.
{"formula": "Ag4InAl2", "space_group": "P3m1", "property": "plasma frequency and Fermi velocity", "method": {"name": "r²SCAN", "program": "The DFT code and BoltzTraP2 26.3.1", "known_error": "In our tests on 28 metals, its plasma frequencies missed the measured ones by 13% in the median and were mostly too high, most of all in the magnets Fe and FeSn, at 1.7 and 2.6 times the measured."}, "notes": ["BoltzTraP2 interpolated the bands from 427 irreducible k-points. The sums over the Fermi surface are at 300 K, without spin–orbit coupling. The plasma frequency is Drude's, unscreened. All electrons are taken to have one mean free path λ, which isn't calculated. Correlations that make electrons heavier are left out."], "values": {"plasma_frequency_eV": 6.22, "rms_fermi_velocity_1e5_m_per_s": 9.93, "resistivity_times_mean_free_path_1e-16_ohm_m2": 13.6, "lowest_plasma_frequency_eV": 5.6, "highest_plasma_frequency_eV": 6.51, "resistivity_times_mean_free_path_along_best_axis_1e-16_ohm_m2": 11.9, "resistivity_times_mean_free_path_along_worst_axis_1e-16_ohm_m2": 19.3}, "structure": {"cell": {"a": 3.002, "c": 15.881}, "sites": [["Ag", "1a", 0, 0, 0], ["Ag", "1a", 0, 0, 0.2691], ["Ag", "1b", "1/3", "2/3", 0.4158], ["Ag", "1b", "1/3", "2/3", 0.7286], ["In", "1c", "2/3", "1/3", 0.571], ["Al", "1c", "2/3", "1/3", 0.1363], ["Al", "1c", "2/3", "1/3", 0.8632]], "relaxed_in": "r²SCAN", "starting_structure": "a calculated one from the Alexandria database"}, "ground_state": {"method": "r²SCAN", "program": "dft", "energy_above_hull_meV_per_atom": 63, "magnetic_order": "none"}, "notes_on_the_results": {"notes": ["The plasma frequency is 6.51 eV in the ab plane and 5.60 along c, with a root mean square of 6.22. On their own k-mesh, these sums have 0.27 states per eV and atom at the Fermi level.", "The resistivity times λ is 11.9 × 10⁻¹⁶ Ω m² in the ab plane and 19.3 along c, with a harmonic mean of 13.6.", "The remaining notes are on the crystal's structure and ground state.", "The crystal's relaxation began in space group Cm with 7 atoms in the primitive cell, and ended within 0.03 Å of the higher symmetry of space group P3m1."]}, "run_times": {"this_property": ["r²SCAN single point with band energies, 3 runs (7 atoms, 392 k-points): from 11 s (bands at 196 k-points) to 19 s (bands at 320 k-points) on 16 vCPUs (AMD EPYC), summing to 45 s.", "BoltzTraP2, band interpolation and Boltzmann transport, 2 runs (7 atoms): 9 s (5 bands, 196 irreducible k-points) and 16 s (6 bands, 427 irreducible k-points) on 4 vCPUs (AMD EPYC).", "Together these used 14 vCPU-minutes."]}}